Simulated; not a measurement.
{"material": "amorphous Sc₀.₇Nb₀.₃O₁.₈ on GaN", "family": "amorphous insulators on GaN and silicon carbide", "design": {"channel": "GaN", "host": "Sc", "guest": "Nb", "share": 0.3, "nitrogen": 0}, "what": "one periodic stack of amorphous Sc₀.₇Nb₀.₃O₁.₈ and GaN(0001), with two interfaces", "formula": "Ga120Nb12Sc28H18N120O81", "method": "Quenched from the melt with the learned potential PET-MAD, and partly relaxed in r²SCAN with the channel's inner planes held. The barriers use this stack's line-up, HSE06 edges for the channel, and dielectric-dependent PBE0 edges for the vibrating glass. The channel is two mirrored halves, whose backs are capped with hydrogen and face each other across a gap.", "check_against_measurements": {"summary": "Barriers for holes were compared with 18 photoemission values from three groups, mostly of simple oxides on GaN. A change of insulator within one group's values was 0.63 eV off, against 1.03 eV for predicting no change, but among the metal oxides alone it was hardly better than predicting no change. Barriers for electrons failed the same check (1.6 eV off, no better than no change), and oxynitrides, the interface's own dipole and the other properties are unchecked.", "properties": {"barrier for holes": {"bar": "missed, with an error in a change of 0.63 eV, where 0.5 was allowed and predicting no change gives 1.03", "least_change_taken_as_resolved": "0.65 eV"}}, "failed": {"barrier for electrons": "an error in a change of 1.63 eV, against a bar of 0.50 and 1.60 for predicting no change"}}, "known_limit": "Against 12 measured cases on GaN and SiC, ten of this method's conduction edges were within about 0.8 eV, as often high as low. MgO's was about 3 eV too low, and that of an oxide of Al and Ti 1.5 eV too high. So a change in the barrier for electrons between insulators was no better than predicting none.", "caveats": ["By our own rule, a cell is partly crystallised if its cations' strongest Bragg peak is over half a perfect crystal's. Glassy ones have 0.15 to 0.4 of it, and some lie between.", "The hybrid's gaps of these glasses can miss those of real films by about 2 eV either way. Silica's is 9.9 eV against a measured 8.9 (Afanas'ev and Stesmans, 2000), and MgO's barriers on GaN are 2.3 eV for holes and 0.1 for electrons, against a measured 1.2 and 2.8 (Supardan and colleagues, 2019)."], "quench_ps": 13.8, "partly_crystallised": false, "strongest_bragg_peak_of_the_cations": 0.346, "barriers_ev": {"electrons": 1.573, "holes": 0.72}, "r2scan_gap_at_one_k_point_ev": 2.265, "largest_force_left_ev_angstrom": 0.08, "structure_from_learned_potential": {"lattice_angstrom": [[9.567, 5.524, 0.0], [-9.567, 5.524, 0.0], [0.0, 0.0, 49.488]], "sites_fractional": [["Ga", 0.9966, 0.4944, 0.5679], ["Ga", 0.1703, 0.8378, 0.5698], ["Ga", 0.0059, 0.0024, 0.569], ["Ga", 0.1603, 0.3282, 0.569], ["Ga", 0.3327, 0.6656, 0.5604], ["Ga", 0.3344, 0.174, 0.5664], ["Ga", 0.5028, 0.4997, 0.5692], ["Ga", 0.669, 0.8309, 0.565], ["Ga", 0.5007, 0.0038, 0.5644], ["Ga", 0.6675, 0.3365, 0.5655], ["Ga", 0.8367, 0.6686, 0.5683], ["Ga", 0.8335, 0.1683, 0.5637], ["N", 0.1652, 0.6668, 0.5553], ["N", 0.3329, 0.0036, 0.5544], ["N", 0.166, 0.1683, 0.5537], ["N", 0.3324, 0.4968, 0.5558], ["N", 0.5012, 0.8328, 0.5531], ["N", 0.5011, 0.3373, 0.553], ["N", 0.6679, 0.6648, 0.5543], ["N", 0.8363, 0.9988, 0.5542], ["N", 0.6665, 0.1695, 0.5525], ["N", 0.8364, 0.5034, 0.5538], ["N", 0.0032, 0.8342, 0.555], ["N", 0.0012, 0.334, 0.553], ["Ga", 0.1641, 0.6669, 0.5145], ["Ga", 0.332, 0.0005, 0.5147], ["Ga", 0.1661, 0.1665, 0.5147], ["Ga", 0.3333, 0.4969, 0.5146], ["Ga", 0.5015, 0.8343, 0.5132], ["Ga", 0.5, 0.3337, 0.5143], ["Ga", 0.6671, 0.6653, 0.5147], ["Ga", 0.8352, 0.9999, 0.5144], ["Ga", 0.6668, 0.1679, 0.5135], ["Ga", 0.8338, 0.5009, 0.5146], ["Ga", 0.0003, 0.8336, 0.5154], ["Ga", 0.0011, 0.3342, 0.5141], ["N", 0.0, 0.5, 0.5015], ["N", 0.1667, 0.8333, 0.5015], ["N", 0.0, 0.0, 0.5015], ["N", 0.1667, 0.3333, 0.5015], ["N", 0.3333, 0.6667, 0.5015], ["N", 0.3333, 0.1667, 0.5015], ["N", 0.5, 0.5, 0.5015], ["N", 0.6667, 0.8333, 0.5015], ["N", 0.5, 0.0, 0.5015], ["N", 0.6667, 0.3333, 0.5015], ["N", 0.8333, 0.6667, 0.5015], ["N", 0.8333, 0.1667, 0.5015], ["Ga", 0.0, 0.5, 0.462], ["Ga", 0.1667, 0.8333, 0.462], ["Ga", 0.0, 0.0, 0.462], ["Ga", 0.1667, 0.3333, 0.462], ["Ga", 0.3333, 0.6667, 0.462], ["Ga", 0.3333, 0.1667, 0.462], ["Ga", 0.5, 0.5, 0.462], ["Ga", 0.6667, 0.8333, 0.462], ["Ga", 0.5, 0.0, 0.462], ["Ga", 0.6667, 0.3333, 0.462], ["Ga", 0.8333, 0.6667, 0.462], ["Ga", 0.8333, 0.1667, 0.462], ["N", 0.1667, 0.6667, 0.4491], ["N", 0.3333, 1.0, 0.4491], ["N", 0.1667, 0.1667, 0.4491], ["N", 0.3333, 0.5, 0.4491], ["N", 0.5, 0.8333, 0.4491], ["N", 0.5, 0.3333, 0.4491], ["N", 0.6667, 0.6667, 0.4491], ["N", 0.8333, 1.0, 0.4491], ["N", 0.6667, 0.1667, 0.4491], ["N", 0.8333, 0.5, 0.4491], ["N", 0.0, 0.8333, 0.4491], ["N", 1.0, 0.3333, 0.4491], ["Ga", 0.1667, 0.6667, 0.4095], ["Ga", 0.3333, 1.0, 0.4095], ["Ga", 0.1667, 0.1667, 0.4095], ["Ga", 0.3333, 0.5, 0.4095], ["Ga", 0.5, 0.8333, 0.4095], ["Ga", 0.5, 0.3333, 0.4095], ["Ga", 0.6667, 0.6667, 0.4095], ["Ga", 0.8333, 1.0, 0.4095], ["Ga", 0.6667, 0.1667, 0.4095], ["Ga", 0.8333, 0.5, 0.4095], ["Ga", 0.0, 0.8333, 0.4095], ["Ga", 1.0, 0.3333, 0.4095], ["N", 0.0, 0.5, 0.3966], ["N", 0.1667, 0.8333, 0.3966], ["N", 0.0, 0.0, 0.3966], ["N", 0.1667, 0.3333, 0.3966], ["N", 0.3333, 0.6667, 0.3966], ["N", 0.3333, 0.1667, 0.3966], ["N", 0.5, 0.5, 0.3966], ["N", 0.6667, 0.8333, 0.3966], ["N", 0.5, 0.0, 0.3966], ["N", 0.6667, 0.3333, 0.3966], ["N", 0.8333, 0.6667, 0.3966], ["N", 0.8333, 0.1667, 0.3966], ["Ga", 0.0, 0.5, 0.357], ["Ga", 0.1667, 0.8333, 0.357], ["Ga", 0.0, 0.0, 0.357], ["Ga", 0.1667, 0.3333, 0.357], ["Ga", 0.3333, 0.6667, 0.357], ["Ga", 0.3333, 0.1667, 0.357], ["Ga", 0.5, 0.5, 0.357], ["Ga", 0.6667, 0.8333, 0.357], ["Ga", 0.5, 0.0, 0.357], ["Ga", 0.6667, 0.3333, 0.357], ["Ga", 0.8333, 0.6667, 0.357], ["Ga", 0.8333, 0.1667, 0.357], ["N", 0.1667, 0.6667, 0.3441], ["N", 0.3333, 1.0, 0.3441], ["N", 0.1667, 0.1667, 0.3441], ["N", 0.3333, 0.5, 0.3441], ["N", 0.5, 0.8333, 0.3441], ["N", 0.5, 0.3333, 0.3441], ["N", 0.6667, 0.6667, 0.3441], ["N", 0.8333, 1.0, 0.3441], ["N", 0.6667, 0.1667, 0.3441], ["N", 0.8333, 0.5, 0.3441], ["N", 0.0, 0.8333, 0.3441], ["N", 1.0, 0.3333, 0.3441], ["H", 0.3333, 1.0, 0.3235], ["H", 0.1667, 0.1667, 0.3235], ["H", 0.3333, 0.5, 0.3235], ["H", 0.5, 0.8333, 0.3235], ["H", 0.6667, 0.6667, 0.3235], ["H", 0.6667, 0.1667, 0.3235], ["H", 0.8333, 0.5, 0.3235], ["H", 0.0, 0.8333, 0.3235], ["H", 1.0, 0.3333, 0.3235], ["Ga", 0.0004, 0.5012, 0.0], ["Ga", 0.1674, 0.8323, 0.9982], ["Ga", 0.9982, 0.9968, 0.9976], ["Ga", 0.1616, 0.3293, 0.0005], ["Ga", 0.3303, 0.6654, 0.0007], ["Ga", 0.3315, 0.1641, 0.9991], ["Ga", 0.4913, 0.4939, 0.0012], ["Ga", 0.6658, 0.8341, 0.9995], ["Ga", 0.5016, 0.0003, 0.0007], ["Ga", 0.6675, 0.3334, 0.0013], ["Ga", 0.8322, 0.6671, 0.9995], ["Ga", 0.8322, 0.1671, 0.0025], ["N", 0.1645, 0.668, 0.0133], ["N", 0.3328, 0.9987, 0.0121], ["N", 0.1646, 0.162, 0.0126], ["N", 0.3273, 0.4971, 0.0135], ["N", 0.4982, 0.8328, 0.0128], ["N", 0.4982, 0.3297, 0.0127], ["N", 0.6627, 0.6624, 0.0126], ["N", 0.8345, 0.9993, 0.0128], ["N", 0.665, 0.1663, 0.0141], ["N", 0.8328, 0.5013, 0.0129], ["N", 0.0003, 0.8329, 0.0116], ["N", 0.9989, 0.335, 0.0135], ["Ga", 0.1663, 0.6673, 0.0524], ["Ga", 0.3329, 0.9996, 0.052], ["Ga", 0.1661, 0.1653, 0.052], ["Ga", 0.3324, 0.4997, 0.0527], ["Ga", 0.5, 0.8333, 0.0523], ["Ga", 0.4995, 0.3324, 0.0524], ["Ga", 0.6665, 0.6662, 0.0521], ["Ga", 0.834, 0.9993, 0.0522], ["Ga", 0.6662, 0.1665, 0.0531], ["Ga", 0.8338, 0.5008, 0.0524], ["Ga", 0.0005, 0.8337, 0.0516], ["Ga", 0.0005, 0.3343, 0.0528], ["N", 0.0, 0.5, 0.0654], ["N", 0.1667, 0.8333, 0.0654], ["N", 0.0, 0.0, 0.0654], ["N", 0.1667, 0.3333, 0.0654], ["N", 0.3333, 0.6667, 0.0654], ["N", 0.3333, 0.1667, 0.0654], ["N", 0.5, 0.5, 0.0654], ["N", 0.6667, 0.8333, 0.0654], ["N", 0.5, 0.0, 0.0654], ["N", 0.6667, 0.3333, 0.0654], ["N", 0.8333, 0.6667, 0.0654], ["N", 0.8333, 0.1667, 0.0654], ["Ga", 0.0, 0.5, 0.105], ["Ga", 0.1667, 0.8333, 0.105], ["Ga", 0.0, 0.0, 0.105], ["Ga", 0.1667, 0.3333, 0.105], ["Ga", 0.3333, 0.6667, 0.105], ["Ga", 0.3333, 0.1667, 0.105], ["Ga", 0.5, 0.5, 0.105], ["Ga", 0.6667, 0.8333, 0.105], ["Ga", 0.5, 0.0, 0.105], ["Ga", 0.6667, 0.3333, 0.105], ["Ga", 0.8333, 0.6667, 0.105], ["Ga", 0.8333, 0.1667, 0.105], ["N", 0.1667, 0.6667, 0.1179], ["N", 0.3333, 1.0, 0.1179], ["N", 0.1667, 0.1667, 0.1179], ["N", 0.3333, 0.5, 0.1179], ["N", 0.5, 0.8333, 0.1179], ["N", 0.5, 0.3333, 0.1179], ["N", 0.6667, 0.6667, 0.1179], ["N", 0.8333, 1.0, 0.1179], ["N", 0.6667, 0.1667, 0.1179], ["N", 0.8333, 0.5, 0.1179], ["N", 0.0, 0.8333, 0.1179], ["N", 1.0, 0.3333, 0.1179], ["Ga", 0.1667, 0.6667, 0.1574], ["Ga", 0.3333, 1.0, 0.1574], ["Ga", 0.1667, 0.1667, 0.1574], ["Ga", 0.3333, 0.5, 0.1574], ["Ga", 0.5, 0.8333, 0.1574], ["Ga", 0.5, 0.3333, 0.1574], ["Ga", 0.6667, 0.6667, 0.1574], ["Ga", 0.8333, 1.0, 0.1574], ["Ga", 0.6667, 0.1667, 0.1574], ["Ga", 0.8333, 0.5, 0.1574], ["Ga", 0.0, 0.8333, 0.1574], ["Ga", 1.0, 0.3333, 0.1574], ["N", 0.0, 0.5, 0.1704], ["N", 0.1667, 0.8333, 0.1704], ["N", 0.0, 0.0, 0.1704], ["N", 0.1667, 0.3333, 0.1704], ["N", 0.3333, 0.6667, 0.1704], ["N", 0.3333, 0.1667, 0.1704], ["N", 0.5, 0.5, 0.1704], ["N", 0.6667, 0.8333, 0.1704], ["N", 0.5, 0.0, 0.1704], ["N", 0.6667, 0.3333, 0.1704], ["N", 0.8333, 0.6667, 0.1704], ["N", 0.8333, 0.1667, 0.1704], ["Ga", 0.0, 0.5, 0.2099], ["Ga", 0.1667, 0.8333, 0.2099], ["Ga", 0.0, 0.0, 0.2099], ["Ga", 0.1667, 0.3333, 0.2099], ["Ga", 0.3333, 0.6667, 0.2099], ["Ga", 0.3333, 0.1667, 0.2099], ["Ga", 0.5, 0.5, 0.2099], ["Ga", 0.6667, 0.8333, 0.2099], ["Ga", 0.5, 0.0, 0.2099], ["Ga", 0.6667, 0.3333, 0.2099], ["Ga", 0.8333, 0.6667, 0.2099], ["Ga", 0.8333, 0.1667, 0.2099], ["N", 0.1667, 0.6667, 0.2229], ["N", 0.3333, 1.0, 0.2229], ["N", 0.1667, 0.1667, 0.2229], ["N", 0.3333, 0.5, 0.2229], ["N", 0.5, 0.8333, 0.2229], ["N", 0.5, 0.3333, 0.2229], ["N", 0.6667, 0.6667, 0.2229], ["N", 0.8333, 1.0, 0.2229], ["N", 0.6667, 0.1667, 0.2229], ["N", 0.8333, 0.5, 0.2229], ["N", 0.0, 0.8333, 0.2229], ["N", 1.0, 0.3333, 0.2229], ["H", 0.3333, 1.0, 0.2435], ["H", 0.1667, 0.1667, 0.2435], ["H", 0.3333, 0.5, 0.2435], ["H", 0.5, 0.8333, 0.2435], ["H", 0.6667, 0.6667, 0.2435], ["H", 0.6667, 0.1667, 0.2435], ["H", 0.8333, 0.5, 0.2435], ["H", 0.0, 0.8333, 0.2435], ["H", 1.0, 0.3333, 0.2435], ["O", 0.9683, 0.4571, 0.604], ["O", 0.8404, 0.314, 0.7041], ["O", 0.5105, 0.988, 0.601], ["Sc", 0.9665, 0.2939, 0.6297], ["O", 0.6382, 0.009, 0.6982], ["O", 0.266, 0.132, 0.7095], ["Sc", 0.8414, 0.4973, 0.626], ["Sc", 0.3428, 0.0132, 0.939], ["O", 0.8596, 0.0855, 0.7593], ["Sc", 0.1743, 0.1806, 0.6302], ["Sc", 0.0197, 0.8485, 0.6301], ["O", 0.9893, 0.9879, 0.9593], ["Nb", 0.6893, 0.6586, 0.8887], ["Nb", 0.1143, 0.6308, 0.6739], ["O", 0.2938, 0.6514, 0.9644], ["O", 0.2109, 0.0166, 0.6491], ["O", 0.8622, 0.7881, 0.9027], ["Sc", 0.6274, 0.6471, 0.9482], ["Sc", 0.0738, 0.0907, 0.7219], ["Sc", 0.4745, 0.8307, 0.6835], ["O", 0.5203, 0.5109, 0.6064], ["O", 0.6553, 0.5101, 0.8671], ["O", 0.2866, 0.7517, 0.6587], ["Nb", 0.4421, 0.74, 0.8888], ["O", 0.7533, 0.8233, 0.7157], ["Sc", 0.2307, 0.1415, 0.8848], ["O", 0.3333, 0.1656, 0.961], ["O", 0.0388, 0.0089, 0.6055], ["O", 0.6634, 0.8298, 0.6038], ["O", 0.0021, 0.5192, 0.9627], ["O", 0.7901, 0.0869, 0.6494], ["Sc", 0.8378, 0.5162, 0.9389], ["O", 0.5588, 0.2604, 0.69], ["Nb", 0.7584, 0.1211, 0.7893], ["O", 0.9168, 0.1185, 0.7059], ["O", 0.4845, 0.8966, 0.865], ["O", 0.6648, 0.5189, 0.9186], ["O", 0.762, 0.5942, 0.7025], ["O", 0.9891, 0.6601, 0.6505], ["O", 0.9857, 0.9116, 0.745], ["O", 0.7013, 0.1948, 0.7625], ["O", 0.1153, 0.2158, 0.913], ["O", 0.5337, 0.9429, 0.647], ["O", 0.8257, 0.6682, 0.9613], ["O", 0.601, 0.8922, 0.7655], ["Sc", 0.3063, 0.3142, 0.9422], ["Sc", 0.7659, 0.141, 0.7273], ["Nb", 0.8111, 0.2302, 0.8846], ["O", 0.7869, 0.0786, 0.8623], ["O", 0.7743, 0.3346, 0.652], ["O", 0.4632, 0.4768, 0.9638], ["Sc", 0.6445, 0.899, 0.8369], ["O", 0.8079, 0.1532, 0.6007], ["Nb", 0.6698, 0.99, 0.6195], ["O", 0.5984, 0.743, 0.666], ["O", 0.6969, 0.3347, 0.9634], ["O", 0.6687, 0.2452, 0.8666], ["O", 0.3965, 0.155, 0.865], ["O", 0.9859, 0.3402, 0.8697], ["O", 0.0623, 0.6958, 0.7036], ["O", 0.1518, 0.4863, 0.9177], ["Sc", 0.6328, 0.1406, 0.6688], ["Sc", 0.0166, 0.8449, 0.9335], ["O", 0.5255, 0.1508, 0.9179], ["O", 0.157, 0.3121, 0.7231], ["Sc", 0.7504, 0.4233, 0.6878], ["O", 0.5022, 0.7324, 0.8145], ["O", 0.904, 0.2605, 0.8087], ["O", 0.1353, 0.213, 0.8582], ["O", 0.348, 0.2279, 0.6024], ["Nb", 0.3082, 0.5028, 0.7251], ["O", 0.6566, 0.4974, 0.6481], ["Sc", 0.9378, 0.7783, 0.7126], ["O", 0.8448, 0.6757, 0.606], ["Sc", 0.9724, 0.1449, 0.9429], ["O", 0.8523, 0.8441, 0.6471], ["O", 0.6278, 0.7652, 0.8673], ["O", 0.4486, 0.6959, 0.7125], ["Sc", 0.0319, 0.3188, 0.6909], ["O", 0.3378, 0.564, 0.7621], ["O", 0.5208, 0.0343, 0.9628], ["Nb", 0.5102, 0.3401, 0.627], ["O", 0.1238, 0.3031, 0.6052], ["O", 0.1807, 0.8445, 0.96], ["O", 0.1883, 0.9889, 0.9132], ["O", 0.6031, 0.0482, 0.8169], ["O", 0.7867, 0.3451, 0.9142], ["Sc", 0.5074, 0.0774, 0.85], ["O", 0.4406, 0.4605, 0.7142], ["Sc", 0.7968, 0.8809, 0.7549], ["Sc", 0.8277, 0.9518, 0.6793], ["O", 0.8195, 0.9931, 0.8141], ["O", 0.5427, 0.6721, 0.9126], ["O", 0.3767, 0.3218, 0.9029], ["O", 0.3189, 0.5787, 0.8731], ["O", 0.1825, 0.5303, 0.7005], ["O", 0.063, 0.2239, 0.6567], ["Sc", 0.1712, 0.3761, 0.8853], ["O", 0.3382, 0.7799, 0.9143], ["O", 0.14, 0.2937, 0.9639], ["O", 0.4935, 0.163, 0.6396], ["O", 0.0189, 0.6651, 0.9216], ["O", 0.3632, 0.294, 0.6546], ["Sc", 0.5615, 0.3305, 0.8909], ["O", 0.6578, 0.6862, 0.7706], ["O", 0.6594, 0.3574, 0.6022], ["O", 0.1891, 0.8468, 0.6066], ["O", 0.7839, 0.1172, 0.9167], ["O", 0.8241, 0.1709, 0.9651], ["O", 0.6587, 0.8181, 0.9634], ["Nb", 0.3611, 0.1414, 0.6794], ["Sc", 0.3492, 0.9452, 0.6345], ["Sc", 0.6794, 0.6843, 0.6325], ["O", 0.0026, 0.9478, 0.6914], ["Nb", 0.1664, 0.6307, 0.9376], ["O", 0.3974, 0.9928, 0.6805], ["Sc", 0.6037, 0.6415, 0.7003], ["Nb", 0.5105, 0.7118, 0.7783], ["O", 0.0385, 0.4475, 0.6586], ["Sc", 0.956, 0.1646, 0.8372], ["Nb", 0.6775, 0.1791, 0.9423]]}, "structure_after_r2scan": {"lattice_angstrom": [[9.567, 5.524, 0.0], [-9.567, 5.524, 0.0], [0.0, 0.0, 49.488]], "sites_fractional": [["Ga", 0.9967, 0.4951, 0.568], ["Ga", 0.1705, 0.8388, 0.5701], ["Ga", 0.007, 0.0037, 0.569], ["Ga", 0.162, 0.3298, 0.5684], ["Ga", 0.3334, 0.6668, 0.5609], ["Ga", 0.336, 0.1756, 0.567], ["Ga", 0.5035, 0.5005, 0.5698], ["Ga", 0.6688, 0.8319, 0.5658], ["Ga", 0.5011, 0.0049, 0.5648], ["Ga", 0.668, 0.3378, 0.5659], ["Ga", 0.8369, 0.6698, 0.5687], ["Ga", 0.8336, 0.1685, 0.564], ["N", 0.1656, 0.6677, 0.5554], ["N", 0.3336, 0.0048, 0.5546], ["N", 0.1678, 0.1694, 0.5537], ["N", 0.334, 0.4986, 0.5556], ["N", 0.5016, 0.8343, 0.5533], ["N", 0.5023, 0.3389, 0.5532], ["N", 0.668, 0.6662, 0.5547], ["N", 0.8363, 0.9993, 0.5543], ["N", 0.6671, 0.1708, 0.5527], ["N", 0.8364, 0.5045, 0.554], ["N", 0.0037, 0.8353, 0.5551], ["N", 0.0012, 0.3343, 0.5531], ["Ga", 0.1641, 0.667, 0.5147], ["Ga", 0.3322, 0.0008, 0.515], ["Ga", 0.1664, 0.1665, 0.5149], ["Ga", 0.3336, 0.4972, 0.5148], ["Ga", 0.5017, 0.8346, 0.5135], ["Ga", 0.5001, 0.334, 0.5145], ["Ga", 0.6671, 0.6655, 0.5151], ["Ga", 0.835, 0.9998, 0.5147], ["Ga", 0.6669, 0.1682, 0.5138], ["Ga", 0.8337, 0.5012, 0.5149], ["Ga", 0.0003, 0.8337, 0.5156], ["Ga", 0.001, 0.3341, 0.5143], ["N", 0.0, 0.5, 0.5015], ["N", 0.1667, 0.8333, 0.5015], ["N", 0.0, 0.0, 0.5015], ["N", 0.1667, 0.3333, 0.5015], ["N", 0.3333, 0.6667, 0.5015], ["N", 0.3333, 0.1667, 0.5015], ["N", 0.5, 0.5, 0.5015], ["N", 0.6667, 0.8333, 0.5015], ["N", 0.5, 0.0, 0.5015], ["N", 0.6667, 0.3333, 0.5015], ["N", 0.8333, 0.6667, 0.5015], ["N", 0.8333, 0.1667, 0.5015], ["Ga", 0.0, 0.5, 0.462], ["Ga", 0.1667, 0.8333, 0.462], ["Ga", 0.0, 0.0, 0.462], ["Ga", 0.1667, 0.3333, 0.462], ["Ga", 0.3333, 0.6667, 0.462], ["Ga", 0.3333, 0.1667, 0.462], ["Ga", 0.5, 0.5, 0.462], ["Ga", 0.6667, 0.8333, 0.462], ["Ga", 0.5, 0.0, 0.462], ["Ga", 0.6667, 0.3333, 0.462], ["Ga", 0.8333, 0.6667, 0.462], ["Ga", 0.8333, 0.1667, 0.462], ["N", 0.1667, 0.6667, 0.4491], ["N", 0.3333, 1.0, 0.4491], ["N", 0.1667, 0.1667, 0.4491], ["N", 0.3333, 0.5, 0.4491], ["N", 0.5, 0.8333, 0.4491], ["N", 0.5, 0.3333, 0.4491], ["N", 0.6667, 0.6667, 0.4491], ["N", 0.8333, 1.0, 0.4491], ["N", 0.6667, 0.1667, 0.4491], ["N", 0.8333, 0.5, 0.4491], ["N", 0.0, 0.8333, 0.4491], ["N", 1.0, 0.3333, 0.4491], ["Ga", 0.1667, 0.6667, 0.4095], ["Ga", 0.3333, 1.0, 0.4095], ["Ga", 0.1667, 0.1667, 0.4095], ["Ga", 0.3333, 0.5, 0.4095], ["Ga", 0.5, 0.8333, 0.4095], ["Ga", 0.5, 0.3333, 0.4095], ["Ga", 0.6667, 0.6667, 0.4095], ["Ga", 0.8333, 1.0, 0.4095], ["Ga", 0.6667, 0.1667, 0.4095], ["Ga", 0.8333, 0.5, 0.4095], ["Ga", 0.0, 0.8333, 0.4095], ["Ga", 1.0, 0.3333, 0.4095], ["N", 0.0, 0.5, 0.3966], ["N", 0.1667, 0.8333, 0.3966], ["N", 0.0, 0.0, 0.3966], ["N", 0.1667, 0.3333, 0.3966], ["N", 0.3333, 0.6667, 0.3966], ["N", 0.3333, 0.1667, 0.3966], ["N", 0.5, 0.5, 0.3966], ["N", 0.6667, 0.8333, 0.3966], ["N", 0.5, 0.0, 0.3966], ["N", 0.6667, 0.3333, 0.3966], ["N", 0.8333, 0.6667, 0.3966], ["N", 0.8333, 0.1667, 0.3966], ["Ga", 0.0, 0.5, 0.357], ["Ga", 0.1667, 0.8333, 0.357], ["Ga", 0.0, 0.0, 0.357], ["Ga", 0.1667, 0.3333, 0.357], ["Ga", 0.3333, 0.6667, 0.357], ["Ga", 0.3333, 0.1667, 0.357], ["Ga", 0.5, 0.5, 0.357], ["Ga", 0.6667, 0.8333, 0.357], ["Ga", 0.5, 0.0, 0.357], ["Ga", 0.6667, 0.3333, 0.357], ["Ga", 0.8333, 0.6667, 0.357], ["Ga", 0.8333, 0.1667, 0.357], ["N", 0.1667, 0.6667, 0.3441], ["N", 0.3333, 1.0, 0.3441], ["N", 0.1667, 0.1667, 0.3441], ["N", 0.3333, 0.5, 0.3441], ["N", 0.5, 0.8333, 0.3441], ["N", 0.5, 0.3333, 0.3441], ["N", 0.6667, 0.6667, 0.3441], ["N", 0.8333, 1.0, 0.3441], ["N", 0.6667, 0.1667, 0.3441], ["N", 0.8333, 0.5, 0.3441], ["N", 0.0, 0.8333, 0.3441], ["N", 1.0, 0.3333, 0.3441], ["H", 0.3333, 1.0, 0.3235], ["H", 0.1667, 0.1667, 0.3235], ["H", 0.3333, 0.5, 0.3235], ["H", 0.5, 0.8333, 0.3235], ["H", 0.6667, 0.6667, 0.3235], ["H", 0.6667, 0.1667, 0.3235], ["H", 0.8333, 0.5, 0.3235], ["H", 0.0, 0.8333, 0.3235], ["H", 1.0, 0.3333, 0.3235], ["Ga", 0.0003, 0.5001, 0.0001], ["Ga", 0.1677, 0.8316, 0.9984], ["Ga", 0.9985, 0.997, 0.9977], ["Ga", 0.1632, 0.3291, 0.0003], ["Ga", 0.3294, 0.6639, 0.0003], ["Ga", 0.3318, 0.1636, 0.9993], ["Ga", 0.4918, 0.4931, 0.001], ["Ga", 0.6651, 0.833, 0.9995], ["Ga", 0.5017, 0.9995, 0.001], ["Ga", 0.6677, 0.3318, 0.0011], ["Ga", 0.8326, 0.6664, 0.9997], ["Ga", 0.8327, 0.1658, 0.0022], ["N", 0.1645, 0.6673, 0.0134], ["N", 0.3332, 0.9983, 0.0123], ["N", 0.1651, 0.1616, 0.0127], ["N", 0.3284, 0.4969, 0.0134], ["N", 0.4972, 0.8312, 0.0128], ["N", 0.4991, 0.3293, 0.0127], ["N", 0.6631, 0.6619, 0.0126], ["N", 0.8342, 0.9981, 0.0128], ["N", 0.6661, 0.1658, 0.0141], ["N", 0.8328, 0.5, 0.0129], ["N", 0.0008, 0.8328, 0.0117], ["N", 0.9998, 0.334, 0.0133], ["Ga", 0.1664, 0.6673, 0.0523], ["Ga", 0.3329, 0.9996, 0.052], ["Ga", 0.1661, 0.1654, 0.052], ["Ga", 0.3324, 0.4997, 0.0526], ["Ga", 0.4997, 0.8329, 0.0523], ["Ga", 0.4996, 0.3325, 0.0524], ["Ga", 0.6664, 0.6661, 0.0521], ["Ga", 0.834, 0.9992, 0.0522], ["Ga", 0.6664, 0.1665, 0.0531], ["Ga", 0.8336, 0.5005, 0.0524], ["Ga", 0.0006, 0.8338, 0.0516], ["Ga", 0.0006, 0.3341, 0.0526], ["N", 0.0, 0.5, 0.0654], ["N", 0.1667, 0.8333, 0.0654], ["N", 0.0, 0.0, 0.0654], ["N", 0.1667, 0.3333, 0.0654], ["N", 0.3333, 0.6667, 0.0654], ["N", 0.3333, 0.1667, 0.0654], ["N", 0.5, 0.5, 0.0654], ["N", 0.6667, 0.8333, 0.0654], ["N", 0.5, 0.0, 0.0654], ["N", 0.6667, 0.3333, 0.0654], ["N", 0.8333, 0.6667, 0.0654], ["N", 0.8333, 0.1667, 0.0654], ["Ga", 0.0, 0.5, 0.105], ["Ga", 0.1667, 0.8333, 0.105], ["Ga", 0.0, 0.0, 0.105], ["Ga", 0.1667, 0.3333, 0.105], ["Ga", 0.3333, 0.6667, 0.105], ["Ga", 0.3333, 0.1667, 0.105], ["Ga", 0.5, 0.5, 0.105], ["Ga", 0.6667, 0.8333, 0.105], ["Ga", 0.5, 0.0, 0.105], ["Ga", 0.6667, 0.3333, 0.105], ["Ga", 0.8333, 0.6667, 0.105], ["Ga", 0.8333, 0.1667, 0.105], ["N", 0.1667, 0.6667, 0.1179], ["N", 0.3333, 1.0, 0.1179], ["N", 0.1667, 0.1667, 0.1179], ["N", 0.3333, 0.5, 0.1179], ["N", 0.5, 0.8333, 0.1179], ["N", 0.5, 0.3333, 0.1179], ["N", 0.6667, 0.6667, 0.1179], ["N", 0.8333, 1.0, 0.1179], ["N", 0.6667, 0.1667, 0.1179], ["N", 0.8333, 0.5, 0.1179], ["N", 0.0, 0.8333, 0.1179], ["N", 1.0, 0.3333, 0.1179], ["Ga", 0.1667, 0.6667, 0.1574], ["Ga", 0.3333, 1.0, 0.1574], ["Ga", 0.1667, 0.1667, 0.1574], ["Ga", 0.3333, 0.5, 0.1574], ["Ga", 0.5, 0.8333, 0.1574], ["Ga", 0.5, 0.3333, 0.1574], ["Ga", 0.6667, 0.6667, 0.1574], ["Ga", 0.8333, 1.0, 0.1574], ["Ga", 0.6667, 0.1667, 0.1574], ["Ga", 0.8333, 0.5, 0.1574], ["Ga", 0.0, 0.8333, 0.1574], ["Ga", 1.0, 0.3333, 0.1574], ["N", 0.0, 0.5, 0.1704], ["N", 0.1667, 0.8333, 0.1704], ["N", 0.0, 0.0, 0.1704], ["N", 0.1667, 0.3333, 0.1704], ["N", 0.3333, 0.6667, 0.1704], ["N", 0.3333, 0.1667, 0.1704], ["N", 0.5, 0.5, 0.1704], ["N", 0.6667, 0.8333, 0.1704], ["N", 0.5, 0.0, 0.1704], ["N", 0.6667, 0.3333, 0.1704], ["N", 0.8333, 0.6667, 0.1704], ["N", 0.8333, 0.1667, 0.1704], ["Ga", 0.0, 0.5, 0.2099], ["Ga", 0.1667, 0.8333, 0.2099], ["Ga", 0.0, 0.0, 0.2099], ["Ga", 0.1667, 0.3333, 0.2099], ["Ga", 0.3333, 0.6667, 0.2099], ["Ga", 0.3333, 0.1667, 0.2099], ["Ga", 0.5, 0.5, 0.2099], ["Ga", 0.6667, 0.8333, 0.2099], ["Ga", 0.5, 0.0, 0.2099], ["Ga", 0.6667, 0.3333, 0.2099], ["Ga", 0.8333, 0.6667, 0.2099], ["Ga", 0.8333, 0.1667, 0.2099], ["N", 0.1667, 0.6667, 0.2229], ["N", 0.3333, 1.0, 0.2229], ["N", 0.1667, 0.1667, 0.2229], ["N", 0.3333, 0.5, 0.2229], ["N", 0.5, 0.8333, 0.2229], ["N", 0.5, 0.3333, 0.2229], ["N", 0.6667, 0.6667, 0.2229], ["N", 0.8333, 1.0, 0.2229], ["N", 0.6667, 0.1667, 0.2229], ["N", 0.8333, 0.5, 0.2229], ["N", 0.0, 0.8333, 0.2229], ["N", 1.0, 0.3333, 0.2229], ["H", 0.3333, 1.0, 0.2435], ["H", 0.1667, 0.1667, 0.2435], ["H", 0.3333, 0.5, 0.2435], ["H", 0.5, 0.8333, 0.2435], ["H", 0.6667, 0.6667, 0.2435], ["H", 0.6667, 0.1667, 0.2435], ["H", 0.8333, 0.5, 0.2435], ["H", 0.0, 0.8333, 0.2435], ["H", 1.0, 0.3333, 0.2435], ["O", 0.968, 0.4587, 0.604], ["O", 0.827, 0.3053, 0.7029], ["O", 0.5134, 0.9937, 0.6014], ["Sc", 0.9721, 0.2966, 0.6282], ["O", 0.6316, 0.0062, 0.6989], ["O", 0.2552, 0.1306, 0.7092], ["Sc", 0.8439, 0.5019, 0.6267], ["Sc", 0.3408, 0.0115, 0.9392], ["O", 0.8542, 0.0785, 0.759], ["Sc", 0.1795, 0.1852, 0.6298], ["Sc", 0.0172, 0.8527, 0.6305], ["O", 0.9906, 0.99, 0.9595], ["Nb", 0.6915, 0.656, 0.8889], ["Nb", 0.1063, 0.6282, 0.6737], ["O", 0.2897, 0.6436, 0.9642], ["O", 0.207, 0.0178, 0.6494], ["O", 0.8591, 0.7871, 0.9043], ["Sc", 0.6301, 0.6477, 0.9482], ["Sc", 0.0629, 0.0859, 0.7223], ["Sc", 0.4672, 0.8318, 0.6842], ["O", 0.5206, 0.5118, 0.6069], ["O", 0.6661, 0.5066, 0.8687], ["O", 0.28, 0.753, 0.6591], ["Nb", 0.437, 0.7258, 0.8883], ["O", 0.747, 0.8247, 0.7181], ["Sc", 0.2288, 0.1303, 0.8837], ["O", 0.3357, 0.1643, 0.9614], ["O", 0.0408, 0.0131, 0.6053], ["O", 0.6583, 0.831, 0.6042], ["O", 0.9984, 0.5142, 0.963], ["O", 0.7875, 0.0935, 0.6502], ["Sc", 0.838, 0.5126, 0.9394], ["O", 0.551, 0.2622, 0.691], ["Nb", 0.7437, 0.1051, 0.7886], ["O", 0.9115, 0.1168, 0.7047], ["O", 0.477, 0.8798, 0.8646], ["O", 0.6672, 0.5177, 0.9197], ["O", 0.7505, 0.5936, 0.7041], ["O", 0.9862, 0.6669, 0.6505], ["O", 0.9818, 0.9079, 0.7462], ["O", 0.6928, 0.1858, 0.7623], ["O", 0.1292, 0.2218, 0.9132], ["O", 0.5317, 0.9446, 0.6478], ["O", 0.827, 0.6668, 0.9618], ["O", 0.5986, 0.8888, 0.7688], ["Sc", 0.3126, 0.311, 0.9412], ["Sc", 0.7624, 0.1366, 0.7271], ["Nb", 0.7965, 0.216, 0.8829], ["O", 0.7768, 0.0645, 0.8618], ["O", 0.7577, 0.3397, 0.6525], ["O", 0.4675, 0.4757, 0.9636], ["Sc", 0.6346, 0.8836, 0.8361], ["O", 0.81, 0.153, 0.6009], ["Nb", 0.6686, 0.9933, 0.6204], ["O", 0.6008, 0.7492, 0.668], ["O", 0.6948, 0.3293, 0.9633], ["O", 0.6464, 0.225, 0.8666], ["O", 0.3477, 0.0985, 0.8591], ["O", 0.9696, 0.3323, 0.8686], ["O", 0.0456, 0.6809, 0.704], ["O", 0.1345, 0.4739, 0.9174], ["Sc", 0.6317, 0.1444, 0.6699], ["Sc", 0.0152, 0.8429, 0.9344], ["O", 0.5254, 0.1314, 0.9176], ["O", 0.1445, 0.3103, 0.7234], ["Sc", 0.7418, 0.4251, 0.6887], ["O", 0.4914, 0.713, 0.8149], ["O", 0.8885, 0.2423, 0.809], ["O", 0.1234, 0.2039, 0.8588], ["O", 0.3526, 0.2285, 0.6028], ["Nb", 0.296, 0.4996, 0.7252], ["O", 0.6549, 0.5037, 0.6488], ["Sc", 0.9297, 0.7726, 0.7141], ["O", 0.8441, 0.6777, 0.6062], ["Sc", 0.9811, 0.1514, 0.9424], ["O", 0.8481, 0.8509, 0.6461], ["O", 0.6241, 0.7533, 0.8668], ["O", 0.4387, 0.696, 0.7136], ["Sc", 0.0239, 0.3157, 0.6896], ["O", 0.3256, 0.5601, 0.7622], ["O", 0.5218, 0.0313, 0.9634], ["Nb", 0.5157, 0.3418, 0.6281], ["O", 0.13, 0.3085, 0.6047], ["O", 0.1813, 0.843, 0.9605], ["O", 0.1852, 0.9846, 0.9141], ["O", 0.5924, 0.0305, 0.8165], ["O", 0.7731, 0.34, 0.9131], ["Sc", 0.4859, 0.0544, 0.8488], ["O", 0.4294, 0.4591, 0.715], ["Sc", 0.7938, 0.8735, 0.7576], ["Sc", 0.8157, 0.9439, 0.68], ["O", 0.8112, 0.9757, 0.8135], ["O", 0.5404, 0.6623, 0.9123], ["O", 0.3904, 0.295, 0.9039], ["O", 0.3141, 0.5622, 0.8733], ["O", 0.1764, 0.527, 0.6989], ["O", 0.0669, 0.2318, 0.6558], ["Sc", 0.1534, 0.3654, 0.8841], ["O", 0.3308, 0.7624, 0.9136], ["O", 0.1469, 0.2945, 0.9638], ["O", 0.489, 0.1607, 0.6405], ["O", 0.018, 0.6622, 0.9222], ["O", 0.3637, 0.2961, 0.6546], ["Sc", 0.5853, 0.336, 0.8947], ["O", 0.6446, 0.6737, 0.7703], ["O", 0.6611, 0.3597, 0.6024], ["O", 0.1883, 0.8486, 0.6067], ["O", 0.7903, 0.121, 0.9163], ["O", 0.8266, 0.1679, 0.965], ["O", 0.6549, 0.8158, 0.9635], ["Nb", 0.3558, 0.1422, 0.6799], ["Sc", 0.3461, 0.9459, 0.635], ["Sc", 0.6754, 0.6865, 0.633], ["O", 0.9905, 0.9387, 0.6923], ["Nb", 0.1627, 0.6235, 0.9371], ["O", 0.3925, 0.9934, 0.6816], ["Sc", 0.5956, 0.6442, 0.7027], ["Nb", 0.4999, 0.7018, 0.7785], ["O", 0.0219, 0.446, 0.6579], ["Sc", 0.9453, 0.1477, 0.8361], ["Nb", 0.6772, 0.1728, 0.9424]]}, "definitions": "The barrier for holes is the channel's valence edge less the insulator's, and that for electrons is the insulator's conduction edge less the channel's. By our own rule, the glass's valence edge passes over one filled level for every 20 anions, which in oxides usually puts it 0.2 to 0.7 eV under the highest, and with nitrogen can put it further. Its conduction edge passes over up to as many empty levels that are spread over fewer than ten atoms.", "run_times": ["r²SCAN and HSE06 on the channel's crystal (4 atoms): 11 s on 16 vCPUs (Intel Xeon).", "melt, quench and vibrations of the glass with PET-MAD, 6 runs (101 atoms): 1,791 to 2,035 s each on 4 vCPUs (AMD EPYC).", "r²SCAN relaxation of the glass in the DFT code, 6 runs (101 atoms): 154 to 974 s each on 16 vCPUs (AMD EPYC, Intel Xeon).", "levels of the glass in the DFT code, once with HSE06 and twice with dielectric-dependent PBE0, 6 runs (101 atoms): 238 to 1,320 s each on 16 vCPUs (AMD EPYC, Intel Xeon).", "melt and quench of the insulator on the channel with PET-MAD, 10 runs (289 atoms): 1,295 to 3,880 s each on 16 vCPUs (AMD EPYC).", "r²SCAN relaxation of the stack in the DFT code, 10 runs (379 atoms): 426 to 874 s each on 16 vCPUs (AMD EPYC, Intel Xeon)."]}